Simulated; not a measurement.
{"formula": "ZrFe4Ni", "space_group": "F-43m", "property": "orbital make-up of the electronic states", "method": {"name": "r²SCAN, with Löwdin's projections of the states", "program": "our DFT code", "known_error": "In our tests on 61 crystals, our DFT code and VASP agreed within 0.05 eV on a centre and 1 point on a share nine times in ten, but another choice of orbitals often changes a share by 10 to 60% of itself, and typically moves a centre by 0.1 eV, or by 0.3 for an early metal's d and 0.7 for a metal's p."}, "notes": ["Our DFT code projects the states on free atoms' orbitals, made orthogonal by Löwdin's method, and our own script averages over energy, so counts and shares are approximate.", "A shell's centre is the mean energy of the middle 80% of its filled states, over all its element's atoms, and its marks are the means around their 10% and 90% points. Its count includes its share of the bonds, so a formally empty shell has one too.", "Energies are from the Fermi level, and states are counted down to −12 eV, or −17 for Zr 4d. A shell may have gaps between its marks, so its centre is a mean and needn't be a level. Weight in a distant band can pull a mark far out, and the centre too.", "Densities of states are of both spins, and are converged to about 5%, except beside narrow peaks and in dips. Those at the Fermi level are averaged over about 0.1 eV, so beside a steep edge they take in its tail.", "The rest of the states lies in shells that aren't named, such as most elements' outer s, or in no orbital, as between the atoms. Most metals' empty p shells aren't projected on, so their neighbours' counts and shares take in part of that weight.", "The remaining notes are on the crystal's structure and ground state.", "r²SCAN puts the magnetic metals Cr, Fe and Co too low in energy beside many of their compounds, so one that has been made can seem unstable, most of all where that element is among its competing phases.", "r²SCAN can give a metal moments that are too large, or that the real one lacks, and can choose the wrong order."], "values": {"filled_shells": {"Zr 4d": {"electrons_per_atom": 3.3, "centre_eV": -2.46, "lower_mark_eV": -4.7, "upper_mark_eV": -0.6}, "Fe 3d": {"electrons_per_atom": 6.8, "centre_eV": -2.46, "lower_mark_eV": -4.3, "upper_mark_eV": -0.8}, "Ni 3d": {"electrons_per_atom": 8.8, "centre_eV": -2.01, "lower_mark_eV": -3.4, "upper_mark_eV": -0.8}}, "states_at_the_fermi_level_per_eV_per_atom": 1.02, "mean_states_per_eV_per_atom_in_ranges_from_the_fermi_level": {"−1.5 to 0 eV": 1.22, "−0.3 to 0 eV": 0.95, "0 to 0.3 eV": 0.58, "0 to 1.5 eV": 0.73}, "shares_at_the_fermi_level_percent": {"Fe 3d": 53, "Ni 3d": 23, "Zr 4d": 13, "the rest": 11}, "states_at_the_fermi_level_per_eV_per_atom_of_its_element": {"Zr 4d": 0.78, "Fe 3d": 0.82, "Ni 3d": 1.39}}, "structure": {"cell": {"a": 6.834}, "sites": [["Zr", "4a", 0, 0, 0], ["Fe", "16e", 0.6247, 0.6247, 0.6247], ["Ni", "4c", 0.25, 0.25, 0.25]], "relaxed_in": "r²SCAN", "starting_structure": "a calculated one from the Alexandria database"}, "ground_state": {"method": "r²SCAN", "program": "our DFT code", "energy_above_hull_meV_per_atom": 142, "magnetic_order": "ferrimagnetic"}, "notes_on_the_results": {"notes": ["Within 1.5 eV of the Fermi level the density of states, per eV and atom and averaged over about 0.1 eV, is highest (2.13) at the lower end of that range. Within 1.5 eV of the Fermi level it is lowest (0.33) at +0.25 eV."]}, "run_times": {"this_property": ["Our DFT code, r²SCAN single point with density of states (6 atoms, 9×9×9 k-mesh, 17×17×17 k-mesh for the density of states, spin-polarised): 1.7 min on 4 vCPUs (Intel Xeon)."]}}